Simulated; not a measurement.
{"step": "H2* → 2 H*", "covered_by": "CHC*, 4 in the cell, or 4.0 a nm²", "face": "Rh(111)", "about": "Part of a network of reactions for the thermal atomic layer deposition of Rh on itself. The slab was cut from the crystal at rev-vdW-DF2's lattice (a = 3.811 Å), and is 6.6 Å thick, with its lowest 50% of atoms held. In rev-vdW-DF2's tests of this slab with Cl, CO and an adatom, a finer k-mesh than the energies' moved an energy of adsorption by up to 0.01 eV (0.6%), a wider cell (where the site was the same) by 0.04 eV (2.1%), and more held layers by 0.06 eV (3.0%), where the percentages are of those energies' mean size. The clean slab has no moment in rev-vdW-DF2, but r²SCAN+rVV10 has a magnetic state that is 3 meV an atom lower, which isn't used.", "method": "Plane-wave PAW DFT in our DFT code. rev-vdW-DF2 made the structures and vibrations, from starts that learned potentials proposed, and r²SCAN+rVV10, optB88-vdW and RPBE are single points on those structures. optB88-vdW is close kin to rev-vdW-DF2, so their agreement shows little. RPBE has no dispersion, so it binds large fragments too weakly, to the slab and to each other. A star marks what is adsorbed. Energies are electronic, with no zero-point energy unless they say so. PET-MAD ran with D3 dispersion. The slab is Rh64, with its lowest 32 atoms held, in a cell of 1.01 nm² by 22.5 Å, with a dipole correction. Its k-mesh is 2×2 shifted for structures and 3×3 shifted for energies, which are extrapolated from a Gaussian smearing of 0.2 eV. Each energy had a search for lower electronic states. rev-vdW-DF2's also tested for a magnet, and the other methods have spin only where it found one. In a bond or a structure the slab's atoms are marked (s) and the layer's (l), and z is from the slab's highest atom under the layer alone. Atoms count as bonded within 1.22 times the sum of their covalent radii plus 0.1 Å, and hollows of different stacking aren't told apart. Wavenumbers are with the slab held still, so by the reduced mass the stretch of a bond to one of its atoms is too low, by up to about half where that atom is much the lighter. The layer is held still too, so the stretch of a heavy atom's bond to one of its light atoms can be several times too low. The layer's copies are spectators, and whatever the equation names is added to them. Every structure has that same count, which stay whole on the slab but are arranged anew, and its energy is taken against the layer alone, as its own search arranged it, which needn't be the lowest way. What is added can squeeze the spectators into the rest of a small cell, which can cost more than on a wide face at this coverage. Only a metal atom that is added, bare or in a complex, may bond to spectators, and not if one of its ligands is their like. Any other bond to one counts as another species, and so as another step. Whether such a layer would form, or last at a process's temperature, isn't tested here. Each reactant and product is at its lowest found, in a cell of its own with the whole layer. But H2* was sought by landing the free molecule, so a lower form may lie behind a barrier. A path may pass through such a form, and the values still count from the given one.", "the_layer_alone_in_rev-vdW-DF2": {"copies_by_their_bonds": {"C to 2 Rh; C to 3 Rh": 2, "C to 3 Rh (×2)": 2}, "it_rebuilds_the_face": "It moves atoms of the slab by up to about 0.9 Å."}, "search": "The learned potential PET-MAD began 18 scans and 40 guesses with the bonds half made, tried tops in 64 further arrangements of the spectators, and refined the lowest. DFT tried 3 of its lowest paths, and a lower one may exist. Moves between sites, of the spectators too, are taken to be faster than the step.", "known_errors": ["Against 15 barriers of small molecules on Ru, Rh, Ir and NiAl, derived from measurements (three are those of functionals that match molecular beams, one of them RPBE), the mean absolute error was 0.41 eV (46% of the mean size) in rev-vdW-DF2, 0.50 (55%) in r²SCAN+rVV10, 0.35 (39%) in optB88-vdW and 0.16 (18%) in RPBE. On average rev-vdW-DF2 put the 7 from the gas 0.56 eV (77%) too low, the 5 splittings on the surface 0.29 eV (31%) too low and the 3 recombinations 0.28 eV (22%) too high. In rev-vdW-DF2, 29 differences between them of over 0.2 eV (0.87 on average) were 58% off, and 86% had the right sign. So rev-vdW-DF2 missed our pass mark (0.2 eV and 25%, with differences under 50% off and 85% right in sign). RPBE met it. Trends between faces are barely tested. No measured case had a halogen, a precursor or a large ligand, or was on Mo or a silicide.", "That check is of clean faces. Among spectators only two values were checked, water's binding among O on Ru and CO's barrier to burning among O on Rh (with 0.44 of a layer, against the measured 0.5), and the mean absolute error was 0.18 eV (20% of the mean size) in rev-vdW-DF2, 0.33 (37%) in r²SCAN+rVV10, 0.18 (21%) in optB88-vdW and 0.27 (30%) in RPBE. These are too few for a pass.", "A lower arrangement may exist. A fragment that is no step's reactant has seldom had such a start.", "Of 161 random states and tops on covered faces, a search twice as long from another seed found one lower by over 0.1 eV for 29 (18%), by 1.12 eV at most, and only a higher one for 25. It found one for 1 of the 2 that had none.", "In 14 random cases with no spin in the narrower cells, VASP's r²SCAN+rVV10 gave the saddles' heights over their two ends within 0.008 eV of this program's on average (1.0% of their mean size), and 0.04 eV at worst."], "outcome": "The top is a saddle that was converged on DFT's forces, with a negative curvature along its mode. DFT relaxations from its two sides gave the structures before and after it. Those could stop at 0.05 eV/Å, so either may be a shelf and no true minimum.", "top_above_the_reactants_eV": {"covered": {"rev-vdW-DF2": -0.01, "r²SCAN+rVV10": -0.02, "optB88-vdW": 0.0, "RPBE": -0.01, "range": "0.02 eV, of values near zero (0.02 eV without RPBE)"}, "clean": {"rev-vdW-DF2": 0.02, "r²SCAN+rVV10": 0.01, "optB88-vdW": 0.04, "RPBE": 0.03}}, "top_above_the_free_molecule_eV": {"covered": {"rev-vdW-DF2": -0.3, "r²SCAN+rVV10": -0.46, "optB88-vdW": -0.23, "RPBE": -0.03, "range": "0.43 eV, 169% of their mean size (0.23 eV without RPBE)", "signs": "too near zero to tell"}, "clean": {"rev-vdW-DF2": -0.45, "r²SCAN+rVV10": -0.64, "optB88-vdW": -0.35, "RPBE": -0.19}}, "top_above_the_products_eV": {"covered": {"rev-vdW-DF2": 0.78, "r²SCAN+rVV10": 0.8, "optB88-vdW": 0.76, "RPBE": 0.79, "range": "0.04 eV, 5% of their mean size (0.04 eV without RPBE)"}, "clean": {"rev-vdW-DF2": 0.59, "r²SCAN+rVV10": 0.63, "optB88-vdW": 0.57, "RPBE": 0.55}}, "reaction_energy_eV": {"covered": {"rev-vdW-DF2": -0.79, "r²SCAN+rVV10": -0.81, "optB88-vdW": -0.76, "RPBE": -0.81, "range": "0.05 eV, 6% of their mean size (0.05 eV without RPBE)", "signs": "agree"}, "clean": {"rev-vdW-DF2": -0.57, "r²SCAN+rVV10": -0.62, "optB88-vdW": -0.53, "RPBE": -0.53}}, "rise_of_the_top_from_the_clean_face_eV": {"rev-vdW-DF2": 0.15, "r²SCAN+rVV10": 0.18, "optB88-vdW": 0.12, "RPBE": 0.16, "range": "0.06 eV, 39% of their mean size (0.06 eV without RPBE)", "signs": "agree"}, "entrance": "PET-MAD pressed the molecule through the layer onto the slab and lifted it off in several ways, and DFT relaxed only the highest point of the lowest one or two, with the height of its centre held and springs that keep its bonds from stretching far, which can raise it. A point whose layer then moved by over 0.8 Å is passed over, so the easiest way in may be lower. It lay 4.2 Å from the slab, and at -0.06 eV against the free molecule in rev-vdW-DF2. So no clear barrier over the gas was seen, but the potential may hide one further in.", "rates": {"about": "By transition-state theory, at kT/h over the highest in free energy of the top and the two sides, with no tunnelling, diffusion or count of equivalent paths. Where two fragments meet, a constant is per site, and is to be multiplied by both coverages. The adsorbate's atoms vibrate harmonically on a rigid slab, with imaginary modes and those under 50 cm⁻¹ raised to that, which understates the entropy of what is loosely bound. They leave out the layer's own vibrations and the entropy of its arrangements.", "°C": [200, 300, 400], "forward": {"rev-vdW-DF2_zero_point_change_to_the_top_eV": -0.05, "rev-vdW-DF2_prefactor_over_the_top_at_300_°C_per_s": "5.6e+12", "log10_rate_constant_per_s": {"rev-vdW-DF2": [13.0, 13.1, 13.1], "r²SCAN+rVV10": [13.0, 13.1, 13.1], "optB88-vdW": [13.0, 13.1, 13.1], "RPBE": [13.0, 13.1, 13.1], "range": [0.0, 0.0, 0.0], "range_without_RPBE": [0.0, 0.0, 0.0]}}, "backward": {"rev-vdW-DF2_zero_point_change_to_the_top_eV": 0.01, "rev-vdW-DF2_prefactor_over_the_top_at_300_°C_per_s": "1.6e+13", "log10_rate_constant_per_s": {"rev-vdW-DF2": [4.4, 6.1, 7.3], "r²SCAN+rVV10": [4.1, 5.9, 7.1], "optB88-vdW": [4.7, 6.3, 7.5], "RPBE": [4.2, 5.9, 7.1], "range": [0.6, 0.4, 0.4], "range_without_RPBE": [0.6, 0.4, 0.4]}}, "from_the_gas": {"about": "Of an ideal gas that is trapped at every collision, and then either leaves or takes this step, on 15 sites a nm². It assumes a free way to where the path begins, which may be a ready hole in the layer, so the real chance may be orders of magnitude lower.", "collisions_per_site_and_s_at_10_Pa": [57000.0, 52000.0, 48000.0], "log10_chance_per_collision_if_the_way_in_is_free": {"rev-vdW-DF2": [0.0, -0.1, -0.1], "r²SCAN+rVV10": [0.0, 0.0, 0.0], "optB88-vdW": [-0.1, -0.2, -0.3], "RPBE": [-1.8, -1.7, -1.5], "range": [1.8, 1.7, 1.5], "range_without_RPBE": [0.1, 0.2, 0.3]}}}, "in_rev-vdW-DF2": {"apart": {"H2*": "H to 1 Rh (×2)", "H*": "H to 3 Rh"}, "along_the_path": {"before": {"eV_against_the_top_on_the_structures_mesh": -0.01, "parting_H1–H2_Å": 0.91, "bonded": "H to 1 Rh (×2)"}, "top": {"eV_against_the_top_on_the_structures_mesh": 0.0, "parting_H1–H2_Å": 1.03, "bonded": "H to 1 Rh (×2)"}, "after": {"eV_against_the_top_on_the_structures_mesh": -0.32, "parting_H1–H2_Å": 2.09, "bonded": "H to 3 Rh; H to 1 Rh"}}, "at_the_top": {"bonds_to_the_slab_Å": {"H1–Rh(s)": [1.66], "H2–Rh(s)": [1.64]}, "bader_charge_e": 0.0, "bader_charges_e": {"H1": 0.02, "H2": -0.02}, "work_function_eV": {"the_layer_alone": 4.66, "with_it": 4.6}, "wavenumbers_cm-1": "406i 386 400 470 1796 1956", "to_the_nearest_spectators_Å": ["H1–C(l) 2.81", "H2–C(l) 3.11", "H1–C(l) 3.11"], "structure_Å": "H1 0.00 0.00 0.65; H2 -0.98 0.22 0.86; Rh(s) -0.85 0.14 -0.78; C(l) 2.32 1.58 0.82; C(l) -3.57 1.92 0.69; C(l) -0.87 -2.98 0.70"}}, "doubts": ["Some of these results are doubtful; see the notes after them."], "notes_on_the_results": {"doubts": ["H2*, with the layer, moves an atom of the slab by about 0.99 Å, so it doesn't simply lie on the face as that was cut.", "In rev-vdW-DF2 1 of 6 starts of H2* didn't stay as they were. The lowest of those became 2 H*, 0.25 eV below the given state, which may be short-lived.", "On PET-MAD 30 of 40 starts of H2* on the clean face broke up, so it may split as it lands. Its state is only the lowest that stayed whole.", "H*, with the layer, moves an atom of the slab by about 0.95 Å, so it doesn't simply lie on the face as that was cut.", "The top, with the layer, moves an atom of the slab by about 0.99 Å, so it doesn't simply lie on the face as that was cut."]}, "run_times": ["a search for a fragment's layers with the learned potential PET-MAD (97 atoms): 1,938 s on 16 vCPUs (AMD EPYC).", "anneals by molecular dynamics, and relaxations with a learned potential, and not DFT (76 atoms): 111 s on one shared H100.", "relaxations with a learned potential, and not DFT (76 atoms): 1 s on one shared H100.", "rev-vdW-DF2 relaxation of a slab in our DFT code, 4 runs (76 atoms): 57 to 80 s each on 16 vCPUs (AMD EPYC).", "rev-vdW-DF2 single point on a slab in our DFT code, with a search for lower electronic states, 4 runs (76 to 78 atoms): 22 to 731 s each on 16 vCPUs (AMD EPYC, Intel Xeon).", "a search for a fragment's poses with the learned potential PET-MAD (66 atoms): 152 s on 16 vCPUs (AMD EPYC).", "a search for a step's saddles with the learned potential PET-MAD, 2 runs (66 to 78 atoms): 531 to 862 s each on 16 vCPUs (AMD EPYC, Intel Xeon).", "a search for a fragment's poses among spectators with the learned potential PET-MAD (78 atoms): 796 s on 16 vCPUs (Intel Xeon).", "rev-vdW-DF2 search for a saddle and its ends in our DFT code, with the learned potential PET-MAD choosing the steps (78 atoms): 715 s on 16 vCPUs (Intel Xeon).", "r²SCAN+rVV10 single point on a slab in our DFT code, with a search for lower electronic states, 2 runs (76 to 78 atoms): 105 to 364 s each on 16 vCPUs (AMD EPYC, Intel Xeon).", "optB88-vdW single point on a slab in our DFT code, with a search for lower electronic states, 2 runs (76 to 78 atoms): 76 to 96 s each on 16 vCPUs (Intel Xeon).", "RPBE single point on a slab in our DFT code, with a search for lower electronic states, 2 runs (76 to 78 atoms): 51 to 55 s each on 16 vCPUs (AMD EPYC, Intel Xeon).", "rev-vdW-DF2 force constants of an adsorbate by finite differences in our DFT code (78 atoms): 271 s on 16 vCPUs (Intel Xeon)."]}